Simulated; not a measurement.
{"formula": "Ca2IrAg", "space_group": "P4/mmm", "property": "relaxed structure and formation energy", "method": {"name": "r²SCAN", "program": "our DFT code", "known_error": "On alloys and other crystals with few anions or none in our tests, it missed measured formation enthalpies by 0.05 eV per atom and volumes by 1.5% on average. Its competing phases and elements may have used any of our builds. Put on one zero, their energies agreed within 0.13 meV per atom in nine of ten, but about one magnetic run in fifty ended in another state."}, "notes": ["A learned potential took the relaxation's first steps, and DFT finished it. No distortion of lower symmetry was looked for, except any that an order of spins or orbitals brings, so the crystal may be unstable against one.", "The values with spin–orbit coupling rest on a further run, with no atom moved. All the others leave it out. In our tests on six compounds, our DFT code and VASP differed by 0.01 eV per atom on average in the coupling's effect on the formation energy.", "The hull is built from a list of measured and predicted phases of these elements, in the same method. Most of those were relaxed by a learned potential and then loosely by DFT, which in a few left the potential's cell as it was.", "In our tests the cohesive energies of 22 transition metals missed by 0.4 eV per atom on average, and a compound carries its elements' errors in proportion.", "The states at the Fermi level are averaged over about 0.1 eV.", "The formation energy is relative to fcc Ca, fcc Ir and fcc Ag."], "structure": {"cell": {"a": 3.417, "c": 7.544}, "sites": [["Ca", "2g", 0, 0, 0.2209], ["Ir", "1c", 0.5, 0.5, 0], ["Ag", "1d", 0.5, 0.5, 0.5]], "relaxed_in": "r²SCAN", "before_relaxation": {"source": "a calculated one from the Alexandria database", "space_group": "P4/mmm", "cell": {"a": 3.447, "c": 7.602}, "sites": [["Ca", "2g", 0, 0, 0.2209], ["Ir", "1c", 0.5, 0.5, 0], ["Ag", "1d", 0.5, 0.5, 0.5]]}}, "values": {"formation_energy_eV_per_atom": -0.286, "energy_above_hull_meV_per_atom": 97, "cohesive_energy_eV_per_atom": 3.83, "band_gap_eV": 0.0, "states_at_fermi_level_per_eV_per_atom": 0.27, "unenhanced_sommerfeld_coefficient_mJ_per_K2_per_mol_of_atoms": 0.64, "density_g_per_cm3": 7.17, "volume_Å3_per_atom": 22.03, "magnetic_order": "none", "formation_energy_with_spin_orbit_eV_per_atom": -0.265, "band_gap_with_spin_orbit_eV": 0.0, "states_at_fermi_level_with_spin_orbit_per_eV_per_atom": 0.27, "dimensions_of_bonding": 3, "is_polar": false, "nearest_neighbours_Å": {"Ca–Ir": 2.94, "Ca–Ag": 3.21}, "neighbours": {"Ca": "4 Ir at 2.94 Å, 4 Ag at 3.21 Å and 5 Ca (1 at 3.33 and 4 at 3.42 Å)", "Ir": "8 Ca at 2.94 Å and 4 Ir at 3.42 Å", "Ag": "8 Ca at 3.21 Å and 4 Ag at 3.42 Å"}, "shortest_distances_of_other_pairs_Å": {"Ir–Ag": 3.77}, "lowest_mixture_of_other_formulas": [{"formula": "CaAg", "space_group": "Pnma", "share_of_atoms": 0.5, "formation_energy_eV_per_atom": -0.308, "structure_is_by_analogy": true}, {"formula": "CaIr2", "space_group": "P6_3/mmc", "share_of_atoms": 0.281, "formation_energy_eV_per_atom": -0.545, "structure_is_by_analogy": true}, {"formula": "Ca5Ir2", "space_group": "C2/c", "share_of_atoms": 0.219, "formation_energy_eV_per_atom": -0.347, "structure_is_from": "Alexandria"}], "energy_above_that_mixture_meV_per_atom": 97}, "notes_on_the_results": {"notes": ["The CaAg in the mixture lies 2 meV per atom below a measured form, which is in space group Cmcm (COD 1509163).", "Another structure of this formula, one built by analogy in space group Fm-3m, lies 1 meV per atom above the crystal, which counts as a tie, and its volume is about 2% smaller.", "No lower state came from starting with parallel spins.", "Its electrons could fill whole bands, but these overlap the next by at least 1.68 eV."]}, "run_times": {"relaxation_and_ground_state": ["The learned potential PET-MAD, first guess at the structure, which DFT may not use (4 atoms): 13 s on 4 vCPUs (AMD EPYC).", "Our DFT code, r²SCAN single point, 4 runs (4 atoms): from 7 s (100 k-points, spin-polarised) to 13 s (384 k-points, light settings) on 4 vCPUs (Intel Xeon), summing to 44 s.", "Our DFT code, r²SCAN relaxation (4 atoms, 432 k-points, 5 steps): 12 s on 4 vCPUs (Intel Xeon).", "Our DFT code, r²SCAN relaxation (4 atoms, 2,352 k-points, 5 steps): 10 s on 16 vCPUs (AMD EPYC).", "Our DFT code, r²SCAN single point with band energies (4 atoms, 486 k-points, bands at 228 k-points): 17 s on 4 vCPUs (Intel Xeon).", "Our DFT code, r²SCAN single point with density of states (4 atoms, 1,600 k-points): 26 s on 4 vCPUs (Intel Xeon).", "Our DFT code, r²SCAN+SOC single point with density of states (4 atoms, 1,600 k-points): 16 s on 16 vCPUs (Intel Xeon).", "Together these used 14 vCPU-minutes."]}}